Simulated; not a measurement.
{"film": "amorphous InGaZnO₄", "defect": "one H in an oxygen vacancy", "method": "Plane-wave PAW DFT in VASP 6.6.1, with the potentials In_d, Ga_d_GW, Zn, O and H, at 450 eV, in a periodic amorphous cell of about 72 metal atoms, made self-consistent at the one k-point (¼, ¼, ¼). Each run begins with a rough one in PBEsol, which in a charged cell gives a BRMIX warning, as it starts from neutral atoms. Every run is a single point at a structure that r²SCAN relaxed in our DFT code, in a cell that a learned potential had quenched. A defect's structure is a minimum from a search about one site. It needn't be the lowest there, nor its charge the stable one. The cell has one defect for about 100 O, and a uniform background cancels any charge. Its O are matched to the perfect film's by the least movement, which also names any vacant site, and a distance from the defect is from the nearest of that site and its H. r²SCAN and LAK are meta-GGAs, and HSE06 is a screened hybrid. A hyperfine coupling, as ESR or ENDOR sees it, is between the cell's one unpaired electron and a nucleus, with the atoms at rest, scalar relativity and no spin–orbit coupling. It has an isotropic (Fermi contact) part and a dipolar one, and its principal values include both. The core's polarisation is included for O, and left out for the metals. The nuclear g-factors are 5.586 for ¹H, −0.758 for ¹⁷O, 1.231 for ¹¹⁵In, 1.344 for ⁶⁹Ga and 0.350 for ⁶⁷Zn, from PySCF's table. An atom's spin is that within its own sphere, so the atoms' spins add up to less than one, and H's small sphere holds only about 37% of a neutral H atom's. The spread is the share of the atoms over which the spin lies, by the participation ratio of their spins' sizes. The pattern's standard deviation is that in field of all the ESR lines together, resolved splittings included, from the couplings of all the cell's In, Ga and H, taken as those isotopes, over all directions, at a g of 2 and in a much greater field. It isn't one line's width, and where one nucleus gives most of it, ESR may see separate lines. In, Ga and Zn count as bonded to O within 2.65, 2.35 and 2.5 Å, and to H within 2.45, 2.2 and 2.25, and H to O within 1.3.", "film's_making": "The film is modelled by 8 cubic, periodic and stoichiometric cells of 168 atoms, with no surface and no hydrogen of their own. A learned potential cooled each from a melt, at 10 K/ps from 1,900 to 700 K, at no pressure. r²SCAN relaxed the cells to zero pressure, though a cube keeps a shear stress of about 1 GPa, and aged them: it put a vacancy (neutral, and +2) or a proton at each O, or a hydride beside each metal atom, relaxed, undid that and relaxed again, and kept any form that was over 0.04 eV lower with no O–O or metal–metal bond. A wider search can still find lower ones. A sputtered or ALD film isn't made so, and its structure may differ.", "known_errors": "Such a form is almost never the stable one, and many sites have none. Of about 2,100, 99% lay over the mean of the two neighbouring charges in HSE06, and a neutral H atom by 1.7 to 3.2 eV. In eight small radicals in r²SCAN, each element's largest principal values were on average within 3% of those of PySCF with all electrons. In another, whose spin lies in a p orbital of O, r²SCAN's isotropic part there was 50% too large, and HSE06's 4%. At a Zn with spin in its d shell, the core's term that is left out can exceed the isotropic coupling. In six defects' cells in r²SCAN, four k-points moved the largest isotropic coupling by at most 3%, though in three the gap closed, so a larger cell, which wasn't tried, might not hold the electron so. LAK's and HSE06's values are at r²SCAN's structure, and would differ at their own. No second code has repeated a film.", "lab_check": "Against the largest principal values at ten nuclei, of interstitial Zn in ZnSe, H in CaF₂, muonium in MgO and the radicals ZnH, GaO and InO, HSE06's median miss was 5%, with eight within 30%, which passes our bars of 15% and three quarters. r²SCAN's was 5%, and LAK's 6%. But the only Ga and In among them, in GaO and InO, were 46 and 68% too small in HSE06, 30 and 44% in r²SCAN, and 10 and 12% in LAK. We found no measured coupling of a vacancy, or in a film.", "series": "Hyperfine couplings: single H atoms in oxygen vacancies in amorphous InGaZnO₄", "cell": {"name": "cell 3, site 110", "atoms_with_no_defect": "In24 Ga24 Zn24 O96", "side_Å": 12.92, "film's_density_g/cm³": 5.84}, "charge": "0", "hydrogen_is": "H on metal", "metals_about_the_vacant_site_in_the_perfect_film": "In2Zn", "atoms_within_4_Å_of_the_defect_or_described_below,_by_their_numbers_in_this_cell,_xyz_in_Å": "the vacant site: 0.07 0.51 -0.37; H 167: 0.00 0.00 0.00; In 6: -0.88 0.19 1.57; In 4: 0.90 -0.74 -1.60; Zn 62: 1.43 2.18 -1.32; O 166: -0.32 2.48 -2.01; O 142: -1.45 -2.17 1.35; O 103: 1.33 3.25 0.21; O 84: -0.01 -2.65 -1.62; O 87: 2.47 0.62 1.79; O 105: 0.00 1.93 2.48; O 120: -1.76 3.08 0.57; O 117: 2.68 -1.72 -1.01; O 77: 0.12 -0.35 -3.61; Ga 47: -0.13 3.39 1.38; O 157: -2.87 0.64 1.70; O 148: -0.12 -0.79 3.31; In 18: -0.01 -3.41 0.32; O 154: -2.40 -0.99 -2.35; Ga 37: -1.64 3.51 -1.20; O 98: 1.72 -2.81 1.34; In 19: 1.96 -1.33 2.87; In 10: -0.78 1.67 -3.82; O 127: 2.92 2.00 -2.48; In 12: 3.98 -2.49 -2.40", "about_this_form": ["In r²SCAN this form's highest filled level lies over the conduction edge or within 0.3 eV of it, so in a larger cell the band may take its electrons."], "electrons": "one more than O²⁻, OH⁻, H⁻ and H₂ need", "spin's_spread": {"r²SCAN": 0.044, "LAK": 0.041, "HSE06": 0.036}, "atom_with_the_most_spin_in_its_sphere": {"r²SCAN": "In 4", "LAK": "In 4", "HSE06": "In 4"}, "nuclei,_which_are_any_H_and_the_atoms_with_the_most_spin_or_contact_density": [{"nucleus": "¹H of atom 167", "neighbours_(and_how_many_O_each_metal_has)": "In at 1.81 Å (4 O), In at 1.98 Å (3 O); nearest O at 2.94 and 3.11 Å", "spin_in_s,_p_and_d": {"r²SCAN": "0.010 0.003 0.000", "LAK": "0.007 0.003 0.000", "HSE06": "0.008 0.004 0.000"}, "isotropic_coupling_MHz": {"r²SCAN": 41.7, "LAK": 26.4, "HSE06": 30.1}, "principal_values_MHz": {"r²SCAN": [33.6, 34.3, 57.1], "LAK": [17.6, 18.4, 43.3], "HSE06": [21.0, 21.8, 47.4]}}, {"nucleus": "¹¹⁵In of atom 4", "neighbours": "O at 2.11, 2.12 and 2.19 Å; H at 1.98 Å; nearest metal Zn at 2.99 Å", "from_the_defect_Å": 1.94, "in_the_perfect_film": "O at 2.03, 2.05, 2.08, 2.20 and 2.24 Å; nearest metal In at 3.07 Å", "moved_from_there_Å": 1.65, "spin_in_s,_p_and_d": {"r²SCAN": "0.156 0.055 0.001", "LAK": "0.166 0.062 -0.003", "HSE06": "0.189 0.056 0.004"}, "isotropic_coupling_MHz": {"r²SCAN": 5068, "LAK": 5196, "HSE06": 5492}, "principal_values_MHz": {"r²SCAN": [5003, 5012, 5191], "LAK": [5122, 5130, 5336], "HSE06": [5420, 5429, 5627]}}, {"nucleus": "¹¹⁵In of atom 6", "neighbours": "O at 2.05, 2.14, 2.15 and 2.44 Å; H at 1.81 Å; nearest metal Zn at 3.11 Å", "from_the_defect_Å": 1.81, "in_the_perfect_film": "O at 2.07, 2.07, 2.08, 2.19 and 2.37 Å; nearest metal In at 3.21 Å", "moved_from_there_Å": 0.16, "spin_in_s,_p_and_d": {"r²SCAN": "0.043 0.035 0.003", "LAK": "0.045 0.038 0.001", "HSE06": "0.051 0.036 0.003"}, "isotropic_coupling_MHz": {"r²SCAN": 1332, "LAK": 1302, "HSE06": 1437}, "principal_values_MHz": {"r²SCAN": [1296, 1297, 1403], "LAK": [1265, 1266, 1374], "HSE06": [1399, 1400, 1514]}}, {"nucleus": "¹⁷O of atom 77", "neighbours_(and_how_many_O_each_metal_has)": "Zn at 1.96 Å (4 O), In at 2.18 Å (4 O), In at 2.19 Å (3 O), In at 2.22 Å (5 O)", "from_the_defect_Å": 3.36, "in_the_perfect_film": "Zn at 1.94 Å (4 O), In at 2.20 Å (5 O), In at 2.20 Å (5 O), In at 2.25 Å (5 O)", "moved_from_there_Å": 0.25, "spin_in_s,_p_and_d": {"r²SCAN": "0.011 0.059 0.000", "LAK": "0.010 0.064 0.000", "HSE06": "0.012 0.060 0.000"}, "isotropic_coupling_MHz": {"r²SCAN": -100, "LAK": -99, "HSE06": -103}, "principal_values_MHz": {"r²SCAN": [-89, -89, -123], "LAK": [-87, -88, -121], "HSE06": [-91, -91, -128]}}, {"nucleus": "¹⁷O of atom 117", "neighbours_(and_how_many_O_each_metal_has)": "Ga at 1.91 Å (5 O), In at 2.06 Å (5 O), In at 2.12 Å (3 O)", "from_the_defect_Å": 3.34, "in_the_perfect_film": "Ga at 1.83 Å (5 O), In at 2.08 Å (6 O), In at 2.25 Å (6 O)", "moved_from_there_Å": 0.88, "spin_in_s,_p_and_d": {"r²SCAN": "0.009 0.039 0.000", "LAK": "0.009 0.043 0.000", "HSE06": "0.010 0.039 0.000"}, "isotropic_coupling_MHz": {"r²SCAN": -83, "LAK": -85, "HSE06": -86}, "principal_values_MHz": {"r²SCAN": [-75, -75, -98], "LAK": [-77, -78, -100], "HSE06": [-77, -78, -102]}}, {"nucleus": "⁶⁷Zn of atom 62", "neighbours": "O at 1.87, 1.89 and 1.90 Å; nearest metal In at 2.99 Å", "from_the_defect_Å": 2.36, "in_the_perfect_film": "O at 1.91, 1.96, 1.97 and 2.02 Å; nearest metal Ga at 3.23 Å", "moved_from_there_Å": 0.39, "spin_in_s,_p_and_d": {"r²SCAN": "0.012 0.018 0.013", "LAK": "0.011 0.019 0.014", "HSE06": "0.013 0.019 0.012"}, "isotropic_coupling_MHz": {"r²SCAN": 55.6, "LAK": 48.9, "HSE06": 55.1}, "principal_values_MHz": {"r²SCAN": [49.4, 52.4, 65.0], "LAK": [42.0, 45.1, 59.7], "HSE06": [49.0, 51.7, 64.6]}}, {"nucleus": "¹¹⁵In of atom 12", "neighbours": "O at 2.06, 2.09, 2.13, 2.18 and 2.27 Å; nearest metal Ga at 2.95 Å", "from_the_defect_Å": 5.28, "in_the_perfect_film": "O at 2.08, 2.13, 2.15, 2.15, 2.49 and 2.58 Å; nearest metal Ga at 3.00 Å", "moved_from_there_Å": 0.37, "spin_in_s,_p_and_d": {"r²SCAN": "0.003 0.001 0.000", "LAK": "0.003 0.001 0.000", "HSE06": "0.003 0.001 0.000"}, "isotropic_coupling_MHz": {"r²SCAN": 103, "LAK": 82, "HSE06": 80}, "principal_values_MHz": {"r²SCAN": [102, 102, 106], "LAK": [80, 81, 85], "HSE06": [78, 79, 83]}}], "ESR_pattern's_standard_deviation_mT": {"whole": {"r²SCAN": 538.1, "LAK": 549.9, "HSE06": 582.8}, "without_the_nucleus_that_adds_most": {"r²SCAN": 137.7, "LAK": 134.2, "HSE06": 148.1}}, "run_times": ["r²SCAN single point with spin, and hyperfine couplings, in VASP (168 atoms): 1,898 s on 16 vCPUs (AMD EPYC).", "LAK single point with spin, and hyperfine couplings, in VASP (168 atoms): 1,565 s on 16 vCPUs (Intel Xeon).", "HSE06 single point with spin, and hyperfine couplings, in VASP (168 atoms): 3,732 s on 32 vCPUs (AMD EPYC)."]}